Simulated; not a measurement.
{"formula": "Co3Zn2Ge", "space_group": "C2/m", "property": "relaxed structure and formation energy", "method": {"name": "r²SCAN", "program": "dft", "known_error": "On magnetic metals in our tests, it missed measured formation enthalpies by 0.08 eV per atom and volumes by 2% on average. Its competing phases and elements may have used any of our builds. Put on one zero, their energies agreed within 0.13 meV per atom in nine of ten, but about one magnetic run in fifty ended in another state."}, "notes": ["A learned potential took the relaxation's first steps, and DFT finished it. No distortion of lower symmetry was looked for, except any that an order of spins or orbitals brings, so the crystal may be unstable against one.", "The hull is built from a list of measured and predicted phases of these elements, in the same method. Most of those were relaxed by a learned potential and then loosely by DFT, which in a few left the potential's cell as it was.", "In our tests the cohesive energies of 22 transition metals missed by 0.4 eV per atom on average, and a compound carries its elements' errors in proportion.", "The states at the Fermi level are averaged over about 0.1 eV.", "A label such as Co1 counts that element's sites, in the structure's order.", "The formation energy is relative to ferromagnetic fcc Co (lower in r²SCAN than its usual form), hcp Zn and diamond Ge.", "r²SCAN puts the magnetic metals Cr, Fe and Co too low in energy beside many of their compounds, so one that has been made can seem unstable, most of all where that element is among its competing phases. In our tests, the formation energies of CoSb, Co₂P, Zr₂Co, HfCo₂, FeGe, FeSi and Cr₃Si lay about 0.1 to 0.2 eV per atom above measured ones, but those of Pt's alloys with Cr or Fe (CrPt₃, FePt, FePt₃ and Fe₃Pt) lay about as far below.", "r²SCAN can give a metal moments that are too large, or that the real one lacks, and can choose the wrong order."], "structure": {"cell": {"a": 7.094, "b": 3.965, "c": 4.963, "beta": 92.5}, "sites": [["Co", "2a", 0, 0, 0], ["Co", "4i", 0.3336, 0, 0.6515], ["Zn", "4i", 0.333, 0, 0.1492], ["Ge", "2c", 0, 0, 0.5]], "relaxed_in": "r²SCAN", "before_relaxation": {"source": "a calculated one from the Alexandria database", "space_group": "P-3m1", "cell": {"a": 4.052, "c": 4.99}, "sites": [["Co", "1a", 0, 0, 0], ["Co", "2d", "1/3", "2/3", 0.3497], ["Zn", "2d", "1/3", "2/3", 0.8521], ["Ge", "1b", 0, 0, 0.5]]}}, "values": {"formation_energy_eV_per_atom": -0.017, "energy_above_hull_meV_per_atom": 56, "cohesive_energy_eV_per_atom": 3.52, "band_gap_eV": 0.0, "states_at_fermi_level_per_eV_per_atom": 0.35, "unenhanced_sommerfeld_coefficient_mJ_per_K2_per_mol_of_atoms": 0.82, "density_g_per_cm3": 9.05, "volume_Å3_per_atom": 11.62, "magnetic_order": "antiferromagnetic", "kind_of_order_is_decided_in_this_method": true, "net_moment_μB_per_formula_unit": 0.0, "dimensions_of_bonding": 3, "is_polar": false, "nearest_neighbours_Å": {"Co–Ge": 2.44, "Co–Zn": 2.44}, "neighbours": {"Co1": "6 Zn at 2.44 Å, 2 Ge at 2.48 Å and 4 Co at 2.85 Å", "Co2": "3 Ge (2 at 2.44 and 1 at 2.45 Å), 5 Zn at 2.47 to 2.53 Å and 5 Co (2 at 2.73 and 3 at 2.85 Å)", "Zn": "8 Co at 2.44 to 2.53 Å, 3 Zn (2 at 2.71 and 1 at 2.85 Å) and 2 Ge at 2.86 Å", "Ge": "8 Co (4 at 2.44, 2 at 2.45 and 2 at 2.48 Å) and 4 Zn at 2.86 Å"}, "shortest_distances_of_other_pairs_Å": {"Ge–Ge": 3.97}, "lowest_mixture_of_other_formulas": [{"formula": "Co2Zn3", "space_group": "P4_132", "share_of_atoms": 0.556, "formation_energy_eV_per_atom": -0.069, "structure_is_from": "our own calculations"}, {"formula": "CoGe", "space_group": "Pnma", "share_of_atoms": 0.333, "formation_energy_eV_per_atom": -0.104, "structure_is_by_analogy": true}, {"formula": "Co", "share_of_atoms": 0.111}], "energy_above_that_mixture_meV_per_atom": 56}, "notes_on_the_results": {"notes": ["The crystal's relaxation began in space group P-3m1 with 6 atoms in the primitive cell, and didn't keep that symmetry.", "No other structure of this formula was found to lie lower."]}, "run_times": {"relaxation_and_ground_state": ["The learned potential PET-OMat, first guess at the structure, which DFT may not use (6 atoms): 7 s on 4 vCPUs (AMD EPYC).", "r²SCAN single point, 2 runs (6 atoms, spin-polarised): 39 s (144 k-points) and 1.7 min (525 k-points, light settings) on 4 vCPUs.", "r²SCAN single point (12 atoms, 288 k-points, spin-polarised, light settings): 2.5 min on 16 vCPUs (AMD EPYC).", "r²SCAN relaxation, 3 runs (spin-polarised): from 16 s (6 atoms, 486 k-points, 5 steps) to 3.2 min (12 atoms, 280 k-points, 6 steps) on 4 vCPUs, summing to 4.4 min.", "r²SCAN single point, 11 runs: from 4 s (6 atoms, 525 k-points, light settings) to 41 s (12 atoms, 288 k-points, spin-polarised, light settings) on 4 vCPUs, summing to 2.8 min.", "r²SCAN single point, 3 runs (12 atoms, spin-polarised): from 18 s (288 k-points, light settings) to 31 s (630 k-points) on 16 vCPUs, summing to 68 s.", "r²SCAN single point, with its SCF unconverged (12 atoms, 288 k-points, spin-polarised, light settings): 4.8 min on 4 vCPUs (AMD EPYC 9R45).", "r²SCAN single point with band energies (12 atoms, 630 k-points, bands at 452 k-points, spin-polarised): 2.1 min on 4 vCPUs (AMD EPYC 9R45).", "Together these used 2.1 vCPU-hours."]}}